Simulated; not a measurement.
{"material": "Pd₂Ga on Ga₂AsP(001)", "family": "metallic compounds on III–V and II–VI semiconductors", "design": {"semiconductor": "Ga2AsP", "face": "(001)", "contact": "Pd2Ga"}, "name": "Pd₂Ga on Ga₂AsP(001)", "semiconductor": "Ga2AsP", "semiconductor_face": "(001)", "contact": "Pd2Ga", "contact_structure": "relaxed from COD 8102983", "contact_space_group": "Pnma", "spin": "none, so any magnetic order is left out", "terminating_element": null, "segregated_element": null, "method": "Periodic cells of alternating semiconductor and contact, each with two interfaces and its own orientation of the contact, which takes the strain. The learned potential PET-MAD chose each cell's endings and arrangement. Our DFT code then relaxed all but the semiconductor's middle in r²SCAN (PAW, 480 eV). A barrier joins r²SCAN's Fermi level to the bulk's HSE06 band edges through the electrostatic potential in that middle, with spin–orbit coupling in the valence edge. It and the interface energy are means of the cell's two interfaces. The interface energy is against the bulk semiconductor and the strained contact, whose strain energy is the learned potential's, at the chemical potentials given, which are in the middle of any range that is left free, and against the pure element for any added atoms. That with no reservoir has each cell at the potentials that favour it least, of those that the two crystals allow with the difference between the two mixed elements held as given. A relaxation has settled once its forces are under 0.12 eV/Å and the next step promises under 0.03 eV, or once they are under 0.35 eV/Å and two steps have gained under 0.03 eV.", "check_against_measurements": {"summary": "This method failed its comparison with measurements on such contacts. Against 47 published barriers of cleanly laid contacts on III–V crystals, nearly all pure metals and two on an antimony-covered face, it was 0.30 eV off (root mean square), and 0.19 eV too low on average. The difference between two contacts on one crystal was 0.22 eV off, which is worse than the 0.17 eV of predicting none, though the difference between two semiconductors under one metal did beat that. These compounds, the ordered alloys and interface energies are unchecked. So these values are this method's, and aren't known to be a real contact's.", "properties": {}}, "notes": ["arsenic's chemical potential is against its layers as r²SCAN relaxed them, which lie much further apart than in grey arsenic", "every interface is clean and at 0 K; the search lets the outer 3 to 4 Å of each crystal mix, which for a reactive metal can take up most or all of the contact, as that may be only 11 Å thick", "the search is short and can miss the lowest arrangement, and the barriers have no image lowering or band bending", "the k-mesh is shifted to leave out the zone's centre, so states at a band's very edge aren't sampled; a negative barrier means that the Fermi level lies in the band, and its size is rough", "VASP supplied the band edges' small steps from the k-mesh to the true extrema, and the spin–orbit shift", "the two mixed elements' chemical potentials differ as the energies of formation of GaAs and GaP do, or as nearly as the contact allows", "Ga₂AsP is an ordered crystal, which stands for the alloy with equal parts"], "caution": "Some of these results are doubtful; see the notes after them.", "electron_barrier_eV": 1.24, "hole_barrier_eV": 0.57, "hse06_band_gap_eV": 1.81, "interface_energy_J_per_m2": 0.92, "interface_energy_with_no_reservoir_J_per_m2": 1.01, "values_are": "means over the cells", "cells_without_a_result": 0, "barrier_standard_error_eV": 0.08, "barrier_standard_error_is": "from the 0.14 eV by which such a contact's cells usually scatter", "chemical_potentials_against_the_elements_eV": {"Ga": -0.44, "As": -0.44, "P": -0.59, "Pd": -0.76}, "cells": [{"contact_face": "(100)", "contact_strains_percent": [0.8, -3.0], "area_angstrom2": 61.8, "formula": "As20Ga62P20Pd38", "electron_barrier_eV": 1.17, "hole_barrier_eV": 0.64, "interface_energy_J_per_m2": 0.76, "k_mesh": [4, 4, 1], "largest_force_eV_per_angstrom": 0.052, "relaxation_settled": true, "thickest_mixed_layer_angstrom": 0.0, "contact_atoms": 58, "contact_atoms_over_3.6_angstrom_from_the_semiconductors": 34, "structure_from_the_learned_potential": {"lattice_angstrom": [[7.861, 0.0, 0.0], [0.0, 7.861, 0.0], [-0.271, -0.009, 42.213]], "species": ["Ga", "Ga", "Pd", "Pd", "Pd", "Pd", "Pd", "Pd", "Ga", "Ga", "Pd", "Pd", "Ga", "Ga", "Pd", "Pd", "Ga", "Ga", "P", "P", "P", "P", "Ga", "Ga", "Ga", "Ga", "As", "As", "As", "As", "Ga", "Ga", "Ga", "Ga", "P", "P", "P", "P", "Ga", "Ga", "Ga", "Ga", "As", "As", "As", "As", "Ga", "Ga", "Ga", "Ga", "P", "P", "P", "P", "Ga", "Ga", "Ga", "Ga", "As", "As", "As", "As", "Ga", "Ga", "Ga", "Ga", "P", "P", "P", "P", "Ga", "Ga", "Ga", "Ga", "As", "As", "As", "As", "Ga", "Ga", "Ga", "Ga", "P", "P", "P", "P", "Ga", "Ga", "Ga", "Ga", "As", "As", "As", "As", "Ga", "Ga", "Ga", "Ga", "Pd", "Pd", "Pd", "Pd", "Ga", "Ga", "Ga", "Ga", "Pd", "Pd", "Pd", "Pd", "Pd", "Pd", "Pd", "Pd", "Ga", "Ga", "Ga", "Ga", "Pd", "Pd", "Pd", "Pd", "Pd", "Pd", "Pd", "Pd", "Ga", "Ga", "Ga", "Ga", "Pd", "Pd", "Pd", "Pd", "Pd", "Pd", "Pd", "Pd", "Ga", "Ga"], "cartesian_positions_angstrom": [[5.818, 1.964, -17.408], [5.818, 5.894, -17.408], [3.28, 1.963, -17.107], [3.28, 5.894, -17.107], [0.523, 1.961, -16.321], [0.523, 5.892, -16.321], [5.047, 7.858, -15.906], [5.048, 3.927, -15.906], [7.395, 3.926, -15.236], [7.394, 7.857, -15.235], [2.272, 3.928, -15.052], [2.272, 7.858, -15.052], [3.882, 5.893, -14.675], [3.882, 1.962, -14.675], [6.26, 5.891, -13.958], [6.26, 1.96, -13.958], [1.027, 5.892, -13.691], [1.027, 1.961, -13.691], [5.945, 7.856, -12.587], [5.946, 3.925, -12.587], [1.904, 3.926, -12.541], [1.904, 7.857, -12.541], [3.965, 3.928, -11.255], [3.965, 7.858, -11.254], [7.779, 3.927, -11.112], [7.78, 7.858, -11.112], [3.93, 1.963, -9.793], [3.93, 5.892, -9.793], [0.008, 1.962, -9.695], [0.008, 5.892, -9.695], [5.879, 1.964, -8.304], [1.991, 1.964, -8.302], [5.879, 5.895, -8.305], [1.991, 5.895, -8.302], [5.885, -0.002, -6.957], [5.885, 3.929, -6.958], [1.975, 7.86, -6.955], [1.975, 3.929, -6.956], [0.0, 0.0, -5.61], [7.861, 3.931, -5.61], [3.93, 7.862, -5.61], [3.93, 3.931, -5.61], [0.0, 1.965, -4.171], [0.0, 5.896, -4.171], [3.93, 1.965, -4.171], [3.93, 5.896, -4.171], [5.896, 1.965, -2.731], [5.896, 5.896, -2.731], [1.965, 1.965, -2.731], [1.965, 5.896, -2.731], [5.896, 0.0, -1.39], [5.896, 3.931, -1.39], [1.965, 7.862, -1.39], [1.965, 3.931, -1.39], [0.0, 0.0, -0.048], [7.861, 3.931, -0.048], [3.93, 7.862, -0.048], [3.93, 3.931, -0.048], [0.0, 1.965, 1.39], [0.0, 5.896, 1.39], [3.93, 1.965, 1.39], [3.93, 5.896, 1.39], [5.896, 1.965, 2.83], [5.896, 5.896, 2.83], [1.965, 1.965, 2.83], [1.965, 5.896, 2.83], [5.896, 0.0, 4.172], [5.896, 3.931, 4.172], [1.965, 7.862, 4.172], [1.965, 3.931, 4.172], [0.0, 0.0, 5.513], [7.861, 3.931, 5.513], [3.93, 7.862, 5.513], [3.93, 3.931, 5.513], [-0.002, 1.965, 6.948], [-0.002, 5.896, 6.948], [3.93, 1.965, 6.95], [3.93, 5.895, 6.951], [1.963, 1.967, 8.384], [1.963, 5.898, 8.385], [5.896, 1.967, 8.392], [5.896, 5.898, 8.392], [1.967, 7.862, 9.728], [1.967, 3.931, 9.729], [5.894, 3.931, 9.739], [5.894, 7.862, 9.739], [0.006, 7.862, 11.078], [0.006, 3.932, 11.078], [3.929, 3.934, 11.088], [3.929, 7.864, 11.088], [0.032, 1.965, 12.521], [0.031, 5.895, 12.522], [3.899, 5.898, 12.559], [3.899, 1.968, 12.559], [5.934, 1.958, 13.958], [5.934, 5.889, 13.958], [1.923, 5.891, 14.085], [1.924, 1.96, 14.085], [4.842, 3.925, 15.096], [4.842, 7.856, 15.096], [2.006, 7.856, 15.7], [2.006, 3.926, 15.7], [7.39, 7.855, 15.905], [7.39, 3.924, 15.905], [3.463, 5.89, 16.452], [3.463, 1.96, 16.453], [6.012, 5.888, 16.653], [6.011, 1.957, 16.653], [0.92, 1.96, 17.33], [0.92, 5.891, 17.33], [4.159, 3.924, 17.885], [4.159, 7.855, 17.885], [6.995, 3.923, 18.497], [6.995, 7.854, 18.497], [1.664, 3.925, 18.764], [1.664, 7.855, 18.764], [5.597, 1.959, 19.232], [5.596, 5.89, 19.232], [3.05, 1.958, 19.512], [3.049, 5.889, 19.512], [0.215, 1.956, 20.164], [0.215, 5.887, 20.164], [4.844, 3.923, 20.671], [4.844, 7.853, 20.671], [2.002, 3.92, 21.326], [2.002, 7.851, 21.326], [7.345, 3.921, 21.598], [7.345, 7.852, 21.598], [3.398, 1.956, 22.052], [3.398, 5.886, 22.053], [5.954, 1.955, 22.308], [5.954, 5.886, 22.308], [0.908, 1.955, 23.003], [0.908, 5.886, 23.003], [4.144, 3.92, 23.473], [4.144, 7.851, 23.472], [6.98, 3.919, 24.188], [6.98, 7.849, 24.188], [1.637, 3.92, 24.459], [1.637, 7.851, 24.459]]}, "structure_relaxed_in_r2scan": {"lattice_angstrom": [[7.861, 0.0, 0.0], [0.0, 7.861, 0.0], [-0.225, -0.005, 42.262]], "species": ["Ga", "Ga", "Pd", "Pd", "Pd", "Pd", "Pd", "Pd", "Ga", "Ga", "Pd", "Pd", "Ga", "Ga", "Pd", "Pd", "Ga", "Ga", "P", "P", "P", "P", "Ga", "Ga", "Ga", "Ga", "As", "As", "As", "As", "Ga", "Ga", "Ga", "Ga", "P", "P", "P", "P", "Ga", "Ga", "Ga", "Ga", "As", "As", "As", "As", "Ga", "Ga", "Ga", "Ga", "P", "P", "P", "P", "Ga", "Ga", "Ga", "Ga", "As", "As", "As", "As", "Ga", "Ga", "Ga", "Ga", "P", "P", "P", "P", "Ga", "Ga", "Ga", "Ga", "As", "As", "As", "As", "Ga", "Ga", "Ga", "Ga", "P", "P", "P", "P", "Ga", "Ga", "Ga", "Ga", "As", "As", "As", "As", "Ga", "Ga", "Ga", "Ga", "Pd", "Pd", "Pd", "Pd", "Ga", "Ga", "Ga", "Ga", "Pd", "Pd", "Pd", "Pd", "Pd", "Pd", "Pd", "Pd", "Ga", "Ga", "Ga", "Ga", "Pd", "Pd", "Pd", "Pd", "Pd", "Pd", "Pd", "Pd", "Ga", "Ga", "Ga", "Ga", "Pd", "Pd", "Pd", "Pd", "Pd", "Pd", "Pd", "Pd", "Ga", "Ga"], "cartesian_positions_angstrom": [[5.723, 1.963, -17.458], [5.723, 5.894, -17.458], [3.205, 1.962, -17.057], [3.205, 5.893, -17.057], [0.426, 1.963, -16.356], [0.426, 5.894, -16.356], [5.036, 7.859, -15.915], [5.036, 3.928, -15.915], [7.364, 3.928, -15.227], [7.364, 7.859, -15.226], [2.232, 3.928, -15.036], [2.232, 7.859, -15.036], [3.884, 5.893, -14.685], [3.884, 1.963, -14.685], [6.266, 5.894, -13.939], [6.266, 1.963, -13.939], [1.054, 5.893, -13.707], [1.054, 1.963, -13.707], [5.973, 7.859, -12.58], [5.973, 3.928, -12.58], [1.922, 3.928, -12.515], [1.922, 7.859, -12.515], [3.99, 3.929, -11.265], [3.99, 7.86, -11.264], [7.794, 3.929, -11.116], [7.794, 7.86, -11.116], [3.95, 1.964, -9.798], [3.95, 5.894, -9.798], [0.02, 1.964, -9.696], [0.02, 5.895, -9.696], [5.887, 1.964, -8.302], [2.006, 1.964, -8.303], [5.887, 5.895, -8.302], [2.006, 5.895, -8.303], [5.89, -0.001, -6.955], [5.89, 3.93, -6.955], [1.979, 7.861, -6.957], [1.979, 3.93, -6.957], [0.0, 0.0, -5.61], [7.861, 3.931, -5.61], [3.93, 7.862, -5.61], [3.93, 3.931, -5.61], [0.0, 1.965, -4.171], [0.0, 5.896, -4.171], [3.93, 1.965, -4.171], [3.93, 5.896, -4.171], [5.896, 1.965, -2.731], [5.896, 5.896, -2.731], [1.965, 1.965, -2.731], [1.965, 5.896, -2.731], [5.896, 0.0, -1.39], [5.896, 3.931, -1.39], [1.965, 7.862, -1.39], [1.965, 3.931, -1.39], [0.0, 0.0, -0.048], [7.861, 3.931, -0.048], [3.93, 7.862, -0.048], [3.93, 3.931, -0.048], [0.0, 1.965, 1.39], [0.0, 5.896, 1.39], [3.93, 1.965, 1.39], [3.93, 5.896, 1.39], [5.896, 1.965, 2.83], [5.896, 5.896, 2.83], [1.965, 1.965, 2.83], [1.965, 5.896, 2.83], [5.896, 0.0, 4.172], [5.896, 3.931, 4.172], [1.965, 7.862, 4.172], [1.965, 3.931, 4.172], [0.0, 0.0, 5.513], [7.861, 3.931, 5.513], [3.93, 7.862, 5.513], [3.93, 3.931, 5.513], [0.0, 1.965, 6.954], [0.0, 5.896, 6.954], [3.933, 1.965, 6.953], [3.933, 5.896, 6.953], [1.969, 1.966, 8.391], [1.969, 5.896, 8.391], [5.896, 1.966, 8.396], [5.896, 5.896, 8.396], [1.973, 7.862, 9.736], [1.973, 3.931, 9.736], [5.895, 3.931, 9.74], [5.895, 7.862, 9.74], [0.005, 7.861, 11.074], [0.005, 3.93, 11.074], [3.933, 3.932, 11.094], [3.933, 7.863, 11.094], [0.028, 1.965, 12.511], [0.028, 5.895, 12.511], [3.934, 5.898, 12.567], [3.934, 1.967, 12.567], [5.976, 1.96, 13.997], [5.976, 5.89, 13.997], [1.936, 5.892, 14.047], [1.936, 1.961, 14.047], [4.872, 3.925, 15.121], [4.872, 7.856, 15.121], [2.027, 7.857, 15.656], [2.027, 3.926, 15.656], [7.402, 7.855, 15.909], [7.402, 3.925, 15.909], [3.468, 5.891, 16.387], [3.468, 1.96, 16.387], [6.019, 5.89, 16.673], [6.019, 1.959, 16.673], [0.957, 1.96, 17.314], [0.957, 5.891, 17.314], [4.096, 3.925, 17.865], [4.096, 7.856, 17.865], [6.976, 3.924, 18.463], [6.976, 7.855, 18.463], [1.628, 3.925, 18.823], [1.628, 7.856, 18.823], [5.568, 1.959, 19.217], [5.568, 5.89, 19.216], [3.037, 1.959, 19.537], [3.037, 5.89, 19.537], [0.161, 1.958, 20.162], [0.161, 5.889, 20.162], [4.861, 3.924, 20.655], [4.861, 7.855, 20.655], [2.003, 3.923, 21.321], [2.003, 7.854, 21.321], [7.359, 3.923, 21.657], [7.359, 7.854, 21.657], [3.394, 1.958, 22.055], [3.394, 5.888, 22.055], [5.937, 1.958, 22.328], [5.937, 5.889, 22.328], [0.937, 1.958, 23.016], [0.937, 5.888, 23.016], [4.077, 3.923, 23.505], [4.077, 7.853, 23.505], [6.956, 3.923, 24.202], [6.956, 7.854, 24.202], [1.615, 3.922, 24.519], [1.615, 7.853, 24.519]]}}, {"contact_face": "(001)", "contact_strains_percent": [6.4, -3.0], "area_angstrom2": 92.7, "formula": "As30Ga92P30Pd64", "electron_barrier_eV": 1.33, "hole_barrier_eV": 0.48, "interface_energy_J_per_m2": 0.93, "k_mesh": [4, 2, 1], "largest_force_eV_per_angstrom": 0.088, "relaxation_settled": true, "thickest_mixed_layer_angstrom": 0.0, "contact_atoms": 96, "contact_atoms_over_3.6_angstrom_from_the_semiconductors": 66, "structure_from_the_learned_potential": {"lattice_angstrom": [[0.0, 7.861, 0.0], [-11.791, 0.0, 0.0], [-4.276, -0.014, 43.505]], "species": ["Pd", "Pd", "Pd", "Pd", "Ga", "Ga", "Ga", "Ga", "Pd", "Pd", "Pd", "Pd", "Pd", "Pd", "Pd", "Pd", "Ga", "Ga", "Ga", "Ga", "Pd", "Pd", "Pd", "Pd", "P", "P", "P", "P", "P", "P", "Ga", "Ga", "Ga", "Ga", "Ga", "Ga", "As", "As", "As", "As", "As", "As", "Ga", "Ga", "Ga", "Ga", "Ga", "Ga", "P", "P", "P", "P", "P", "P", "Ga", "Ga", "Ga", "Ga", "Ga", "Ga", "As", "As", "As", "As", "As", "As", "Ga", "Ga", "Ga", "Ga", "Ga", "Ga", "P", "P", "P", "P", "P", "P", "Ga", "Ga", "Ga", "Ga", "Ga", "Ga", "As", "As", "As", "As", "As", "As", "Ga", "Ga", "Ga", "Ga", "Ga", "Ga", "P", "P", "P", "P", "P", "P", "Ga", "Ga", "Ga", "Ga", "Ga", "Ga", "As", "As", "As", "As", "As", "As", "Ga", "Ga", "Ga", "Ga", "Ga", "Ga", "P", "P", "P", "P", "P", "P", "Ga", "Ga", "Ga", "Ga", "Ga", "Ga", "As", "As", "As", "As", "As", "As", "Ga", "Ga", "Ga", "Ga", "Ga", "Ga", "Pd", "Pd", "Pd", "Pd", "Ga", "Ga", "Ga", "Ga", "Pd", "Pd", "Pd", "Pd", "Pd", "Pd", "Pd", "Pd", "Ga", "Ga", "Ga", "Ga", "Pd", "Pd", "Pd", "Pd", "Pd", "Pd", "Pd", "Pd", "Ga", "Ga", "Ga", "Ga", "Pd", "Pd", "Pd", "Pd", "Pd", "Pd", "Pd", "Pd", "Ga", "Ga", "Ga", "Ga", "Pd", "Pd", "Pd", "Pd", "Pd", "Pd", "Pd", "Pd", "Ga", "Ga", "Ga", "Ga", "Pd", "Pd", "Pd", "Pd", "Pd", "Pd", "Pd", "Pd", "Ga", "Ga", "Ga", "Ga", "Pd", "Pd", "Pd", "Pd"], "cartesian_positions_angstrom": [[-11.845, 5.896, -16.792], [-11.845, 1.965, -16.792], [-5.717, 1.965, -16.436], [-5.718, 5.896, -16.436], [-2.622, 5.896, -16.279], [-2.623, 1.966, -16.279], [-8.292, 1.965, -16.123], [-8.292, 5.896, -16.123], [-9.979, 7.862, -15.707], [-9.979, 3.931, -15.707], [-4.012, 3.933, -15.386], [-4.012, 7.863, -15.386], [-1.079, 7.862, -14.88], [-1.079, 3.929, -14.88], [-7.101, 7.863, -14.708], [-7.101, 3.932, -14.708], [-11.355, 1.963, -14.421], [-11.358, 5.894, -14.421], [-5.358, 1.96, -13.894], [-5.357, 5.891, -13.894], [-2.726, 5.897, -13.742], [-2.728, 1.966, -13.742], [-9.074, 5.898, -13.674], [-9.072, 1.968, -13.674], [-2.0, 7.863, -12.636], [-2.0, 3.932, -12.636], [-5.956, 3.922, -12.531], [-5.956, 7.852, -12.531], [-9.747, 3.932, -12.549], [-9.747, 7.862, -12.549], [-11.803, 3.932, -11.253], [-11.803, 0.002, -11.253], [-3.94, 7.855, -11.224], [-3.94, 3.924, -11.224], [-7.862, 3.922, -11.106], [-7.862, 7.853, -11.106], [-11.79, 5.897, -9.789], [-11.79, 1.966, -9.789], [-3.943, 5.89, -9.762], [-3.943, 1.96, -9.762], [-7.849, 1.957, -9.687], [-7.849, 5.888, -9.686], [-1.967, 5.896, -8.334], [-1.967, 1.965, -8.333], [-9.837, 5.895, -8.308], [-9.837, 1.964, -8.307], [-5.88, 5.894, -8.284], [-5.88, 1.963, -8.283], [-9.837, 7.86, -6.957], [-9.837, 3.929, -6.957], [-5.887, 7.859, -6.941], [-5.887, 3.928, -6.94], [-1.963, 7.861, -6.974], [-1.963, 3.93, -6.974], [-7.861, 7.862, -5.61], [-7.861, 3.931, -5.61], [-3.93, 7.862, -5.61], [-3.93, 3.931, -5.61], [0.0, 0.0, -5.61], [0.0, 3.931, -5.61], [-7.861, 1.965, -4.171], [-7.861, 5.896, -4.171], [-3.93, 1.965, -4.171], [-3.93, 5.896, -4.171], [-11.791, 1.965, -4.171], [-11.791, 5.896, -4.171], [-9.826, 1.965, -2.731], [-9.826, 5.896, -2.731], [-5.896, 1.965, -2.731], [-5.896, 5.896, -2.731], [-1.965, 1.965, -2.731], [-1.965, 5.896, -2.731], [-9.826, 7.862, -1.39], [-9.826, 3.931, -1.39], [-5.896, 7.862, -1.39], [-5.896, 3.931, -1.39], [-1.965, 7.862, -1.39], [-1.965, 3.931, -1.39], [-7.861, 7.862, -0.048], [-7.861, 3.931, -0.048], [-3.93, 7.862, -0.048], [-3.93, 3.931, -0.048], [0.0, 0.0, -0.048], [0.0, 3.931, -0.048], [-7.861, 1.965, 1.39], [-7.861, 5.896, 1.39], [-3.93, 1.965, 1.39], [-3.93, 5.896, 1.39], [-11.791, 1.965, 1.39], [-11.791, 5.896, 1.39], [-9.826, 1.965, 2.83], [-9.826, 5.896, 2.83], [-5.896, 1.965, 2.83], [-5.896, 5.896, 2.83], [-1.965, 1.965, 2.83], [-1.965, 5.896, 2.83], [-9.826, 7.862, 4.172], [-9.826, 3.931, 4.172], [-5.896, 7.862, 4.172], [-5.896, 3.931, 4.172], [-1.965, 7.862, 4.172], [-1.965, 3.931, 4.172], [-7.861, 7.862, 5.513], [-7.861, 3.931, 5.513], [-3.93, 7.862, 5.513], [-3.93, 3.931, 5.513], [0.0, 0.0, 5.513], [0.0, 3.931, 5.513], [-7.875, 1.965, 6.948], [-7.875, 5.896, 6.949], [-3.934, 1.965, 6.95], [-3.934, 5.896, 6.95], [-11.776, 1.965, 6.952], [-11.776, 5.896, 6.952], [-1.954, 5.897, 8.373], [-1.954, 1.966, 8.373], [-5.912, 5.897, 8.378], [-5.912, 1.966, 8.378], [-9.822, 1.965, 8.419], [-9.823, 5.896, 8.419], [-1.948, 3.931, 9.712], [-1.948, 7.862, 9.712], [-5.922, 7.862, 9.721], [-5.922, 3.931, 9.721], [-9.822, 3.93, 9.78], [-9.823, 7.861, 9.78], [-3.933, 0.002, 11.005], [-3.933, 3.933, 11.005], [-0.016, 3.93, 11.113], [-0.016, 7.861, 11.113], [-7.846, 3.932, 11.134], [-7.846, 0.002, 11.134], [-3.906, 5.898, 12.446], [-3.906, 1.967, 12.446], [-0.02, 5.894, 12.566], [-0.02, 1.964, 12.566], [-7.848, 5.897, 12.63], [-7.848, 1.967, 12.631], [-5.784, 5.904, 13.976], [-5.784, 1.973, 13.976], [-9.872, 5.892, 14.071], [-9.872, 1.962, 14.071], [-2.014, 5.889, 14.044], [-2.014, 1.958, 14.044], [-2.967, 3.926, 15.257], [-2.966, 7.856, 15.257], [-9.038, 3.925, 15.423], [-9.039, 7.856, 15.423], [-6.522, 3.926, 15.758], [-6.523, 7.857, 15.758], [-0.543, 7.853, 15.812], [-0.544, 3.923, 15.812], [-4.9, 5.887, 16.311], [-4.9, 1.956, 16.311], [-10.802, 1.959, 16.42], [-10.802, 5.889, 16.42], [-1.909, 1.958, 17.156], [-1.909, 5.888, 17.156], [-7.814, 1.958, 17.148], [-7.814, 5.888, 17.148], [-3.514, 7.854, 17.734], [-3.514, 3.923, 17.734], [-9.35, 3.922, 17.882], [-9.35, 7.853, 17.882], [-6.06, 3.921, 18.214], [-6.06, 7.852, 18.214], [-0.131, 7.852, 18.258], [-0.132, 3.922, 18.258], [-4.223, 1.956, 19.14], [-10.113, 1.955, 19.254], [-4.223, 5.886, 19.14], [-10.113, 5.886, 19.254], [-0.892, 1.956, 19.602], [-6.777, 1.956, 19.579], [-0.892, 5.887, 19.602], [-6.777, 5.887, 19.579], [-2.446, 3.922, 20.164], [-8.336, 3.921, 20.248], [-2.446, 7.853, 20.163], [-8.336, 7.852, 20.248], [-11.281, 3.92, 21.085], [-5.363, 3.92, 21.057], [-11.281, 7.85, 21.084], [-5.363, 7.851, 21.057], [-3.753, 1.954, 21.595], [-9.777, 1.954, 21.727], [-3.753, 5.885, 21.595], [-9.777, 5.884, 21.727], [-1.223, 1.953, 22.082], [-7.228, 1.953, 22.019], [-1.223, 5.883, 22.082], [-7.228, 5.884, 22.019], [-3.036, 3.918, 23.016], [-9.046, 3.918, 23.104], [-3.036, 7.849, 23.016], [-9.046, 7.849, 23.104], [-0.524, 3.919, 23.52], [-6.478, 3.919, 23.376], [-0.524, 7.85, 23.519], [-6.478, 7.85, 23.376], [-4.899, 1.952, 23.909], [-10.769, 1.953, 24.166], [-4.899, 5.883, 23.909], [-10.769, 5.883, 24.166], [-1.892, 1.952, 24.982], [-7.872, 1.952, 24.834], [-1.892, 5.882, 24.982], [-7.872, 5.882, 24.834], [-3.533, 3.918, 25.417], [-9.317, 3.918, 25.629], [-3.533, 7.848, 25.417], [-9.317, 7.848, 25.629], [-0.054, 3.915, 25.988], [-6.122, 3.916, 25.822], [-0.054, 7.846, 25.988], [-6.122, 7.847, 25.822]]}, "structure_relaxed_in_r2scan": {"lattice_angstrom": [[0.0, 7.861, 0.0], [-11.791, 0.0, 0.0], [-4.303, -0.014, 43.555]], "species": ["Pd", "Pd", "Pd", "Pd", "Ga", "Ga", "Ga", "Ga", "Pd", "Pd", "Pd", "Pd", "Pd", "Pd", "Pd", "Pd", "Ga", "Ga", "Ga", "Ga", "Pd", "Pd", "Pd", "Pd", "P", "P", "P", "P", "P", "P", "Ga", "Ga", "Ga", "Ga", "Ga", "Ga", "As", "As", "As", "As", "As", "As", "Ga", "Ga", "Ga", "Ga", "Ga", "Ga", "P", "P", "P", "P", "P", "P", "Ga", "Ga", "Ga", "Ga", "Ga", "Ga", "As", "As", "As", "As", "As", "As", "Ga", "Ga", "Ga", "Ga", "Ga", "Ga", "P", "P", "P", "P", "P", "P", "Ga", "Ga", "Ga", "Ga", "Ga", "Ga", "As", "As", "As", "As", "As", "As", "Ga", "Ga", "Ga", "Ga", "Ga", "Ga", "P", "P", "P", "P", "P", "P", "Ga", "Ga", "Ga", "Ga", "Ga", "Ga", "As", "As", "As", "As", "As", "As", "Ga", "Ga", "Ga", "Ga", "Ga", "Ga", "P", "P", "P", "P", "P", "P", "Ga", "Ga", "Ga", "Ga", "Ga", "Ga", "As", "As", "As", "As", "As", "As", "Ga", "Ga", "Ga", "Ga", "Ga", "Ga", "Pd", "Pd", "Pd", "Pd", "Ga", "Ga", "Ga", "Ga", "Pd", "Pd", "Pd", "Pd", "Pd", "Pd", "Pd", "Pd", "Ga", "Ga", "Ga", "Ga", "Pd", "Pd", "Pd", "Pd", "Pd", "Pd", "Pd", "Pd", "Ga", "Ga", "Ga", "Ga", "Pd", "Pd", "Pd", "Pd", "Pd", "Pd", "Pd", "Pd", "Ga", "Ga", "Ga", "Ga", "Pd", "Pd", "Pd", "Pd", "Pd", "Pd", "Pd", "Pd", "Ga", "Ga", "Ga", "Ga", "Pd", "Pd", "Pd", "Pd", "Pd", "Pd", "Pd", "Pd", "Ga", "Ga", "Ga", "Ga", "Pd", "Pd", "Pd", "Pd"], "cartesian_positions_angstrom": [[-11.786, 5.897, -16.812], [-11.786, 1.966, -16.812], [-5.734, 1.967, -16.459], [-5.734, 5.897, -16.459], [-2.608, 5.897, -16.34], [-2.608, 1.966, -16.34], [-8.32, 1.967, -16.144], [-8.32, 5.897, -16.144], [-10.004, 7.862, -15.647], [-10.004, 3.932, -15.647], [-4.005, 3.932, -15.438], [-4.005, 7.862, -15.438], [-1.133, 7.863, -14.939], [-1.133, 3.931, -14.939], [-7.141, 7.863, -14.715], [-7.141, 3.932, -14.715], [-11.453, 1.967, -14.422], [-11.455, 5.897, -14.421], [-5.336, 1.964, -13.924], [-5.336, 5.894, -13.925], [-2.699, 5.897, -13.756], [-2.701, 1.966, -13.756], [-9.177, 5.897, -13.676], [-9.176, 1.966, -13.676], [-2.007, 7.862, -12.608], [-2.007, 3.931, -12.608], [-5.932, 3.929, -12.544], [-5.932, 7.859, -12.544], [-9.713, 3.932, -12.498], [-9.713, 7.862, -12.498], [-11.794, 3.932, -11.262], [-11.794, 0.001, -11.262], [-3.935, 7.86, -11.198], [-3.935, 3.929, -11.198], [-7.817, 3.929, -11.098], [-7.817, 7.859, -11.098], [-11.785, 5.897, -9.8], [-11.785, 1.966, -9.8], [-3.943, 5.895, -9.74], [-3.943, 1.964, -9.74], [-7.833, 1.964, -9.672], [-7.833, 5.894, -9.672], [-1.955, 5.896, -8.328], [-1.955, 1.965, -8.328], [-9.841, 5.896, -8.304], [-9.841, 1.965, -8.304], [-5.872, 5.896, -8.259], [-5.872, 1.965, -8.259], [-9.836, 7.861, -6.957], [-9.836, 3.931, -6.957], [-5.888, 7.861, -6.932], [-5.888, 3.93, -6.932], [-1.959, 7.861, -6.97], [-1.959, 3.931, -6.97], [-7.861, 7.862, -5.61], [-7.861, 3.931, -5.61], [-3.93, 7.862, -5.61], [-3.93, 3.931, -5.61], [0.0, 0.0, -5.61], [0.0, 3.931, -5.61], [-7.861, 1.965, -4.171], [-7.861, 5.896, -4.171], [-3.93, 1.965, -4.171], [-3.93, 5.896, -4.171], [-11.791, 1.965, -4.171], [-11.791, 5.896, -4.171], [-9.826, 1.965, -2.731], [-9.826, 5.896, -2.731], [-5.896, 1.965, -2.731], [-5.896, 5.896, -2.731], [-1.965, 1.965, -2.731], [-1.965, 5.896, -2.731], [-9.826, 7.862, -1.39], [-9.826, 3.931, -1.39], [-5.896, 7.862, -1.39], [-5.896, 3.931, -1.39], [-1.965, 7.862, -1.39], [-1.965, 3.931, -1.39], [-7.861, 7.862, -0.048], [-7.861, 3.931, -0.048], [-3.93, 7.862, -0.048], [-3.93, 3.931, -0.048], [0.0, 0.0, -0.048], [0.0, 3.931, -0.048], [-7.861, 1.965, 1.39], [-7.861, 5.896, 1.39], [-3.93, 1.965, 1.39], [-3.93, 5.896, 1.39], [-11.791, 1.965, 1.39], [-11.791, 5.896, 1.39], [-9.826, 1.965, 2.83], [-9.826, 5.896, 2.83], [-5.896, 1.965, 2.83], [-5.896, 5.896, 2.83], [-1.965, 1.965, 2.83], [-1.965, 5.896, 2.83], [-9.826, 7.862, 4.172], [-9.826, 3.931, 4.172], [-5.896, 7.862, 4.172], [-5.896, 3.931, 4.172], [-1.965, 7.862, 4.172], [-1.965, 3.931, 4.172], [-7.861, 7.862, 5.513], [-7.861, 3.931, 5.513], [-3.93, 7.862, 5.513], [-3.93, 3.931, 5.513], [0.0, 0.0, 5.513], [0.0, 3.931, 5.513], [-7.872, 1.965, 6.951], [-7.872, 5.896, 6.951], [-3.921, 1.965, 6.95], [-3.921, 5.896, 6.95], [-11.774, 1.965, 6.95], [-11.774, 5.896, 6.95], [-1.945, 5.895, 8.383], [-1.945, 1.965, 8.383], [-5.899, 5.896, 8.368], [-5.899, 1.965, 8.368], [-9.824, 1.965, 8.417], [-9.824, 5.895, 8.417], [-1.931, 3.93, 9.72], [-1.931, 7.861, 9.72], [-5.902, 7.861, 9.701], [-5.902, 3.93, 9.701], [-9.825, 3.93, 9.764], [-9.825, 7.86, 9.764], [-3.923, -0.0, 11.0], [-3.923, 3.93, 11.0], [0.002, 3.928, 11.125], [0.002, 7.859, 11.126], [-7.837, 3.93, 11.083], [-7.837, -0.001, 11.083], [-3.891, 5.896, 12.447], [-3.891, 1.965, 12.447], [0.015, 5.893, 12.588], [0.015, 1.963, 12.588], [-7.83, 5.895, 12.547], [-7.83, 1.964, 12.547], [-5.808, 5.895, 13.946], [-5.808, 1.965, 13.946], [-9.794, 5.89, 14.061], [-9.795, 1.96, 14.061], [-1.988, 5.89, 14.035], [-1.988, 1.96, 14.035], [-2.917, 3.924, 15.254], [-2.916, 7.855, 15.254], [-9.073, 3.925, 15.443], [-9.074, 7.856, 15.444], [-6.534, 3.925, 15.76], [-6.535, 7.856, 15.76], [-0.528, 7.854, 15.822], [-0.529, 3.923, 15.822], [-4.886, 5.889, 16.266], [-4.886, 1.958, 16.266], [-10.806, 1.959, 16.44], [-10.806, 5.889, 16.44], [-1.921, 1.958, 17.142], [-1.921, 5.888, 17.142], [-7.828, 1.958, 17.136], [-7.828, 5.889, 17.136], [-3.547, 7.853, 17.723], [-3.547, 3.923, 17.723], [-9.34, 3.922, 17.91], [-9.34, 7.853, 17.91], [-6.09, 3.923, 18.23], [-6.09, 7.854, 18.23], [-0.142, 7.853, 18.272], [-0.142, 3.922, 18.272], [-4.249, 1.957, 19.113], [-10.128, 1.956, 19.266], [-4.249, 5.888, 19.113], [-10.128, 5.887, 19.266], [-0.914, 1.956, 19.612], [-6.801, 1.957, 19.59], [-0.914, 5.887, 19.612], [-6.801, 5.888, 19.59], [-2.483, 3.922, 20.155], [-8.349, 3.921, 20.271], [-2.483, 7.852, 20.155], [-8.349, 7.852, 20.271], [-11.316, 3.92, 21.082], [-5.375, 3.92, 21.051], [-11.316, 7.851, 21.082], [-5.375, 7.851, 21.05], [-3.783, 1.955, 21.583], [-9.801, 1.954, 21.753], [-3.783, 5.885, 21.583], [-9.801, 5.885, 21.753], [-1.247, 1.954, 22.097], [-7.236, 1.955, 22.043], [-1.247, 5.885, 22.097], [-7.236, 5.885, 22.043], [-3.065, 3.92, 23.022], [-9.037, 3.919, 23.112], [-3.065, 7.85, 23.022], [-9.037, 7.85, 23.112], [-0.546, 3.919, 23.55], [-6.465, 3.92, 23.381], [-0.546, 7.85, 23.55], [-6.465, 7.85, 23.381], [-4.897, 1.954, 23.948], [-10.786, 1.954, 24.173], [-4.896, 5.885, 23.948], [-10.786, 5.884, 24.173], [-1.887, 1.953, 24.97], [-7.885, 1.953, 24.85], [-1.886, 5.884, 24.97], [-7.885, 5.884, 24.85], [-3.495, 3.918, 25.461], [-9.367, 3.918, 25.642], [-3.495, 7.849, 25.461], [-9.367, 7.849, 25.642], [-0.099, 3.918, 26.031], [-6.088, 3.918, 25.83], [-0.099, 7.849, 26.03], [-6.088, 7.849, 25.83]]}}, {"contact_face": "(001)", "contact_strains_percent": [2.9, 0.3], "area_angstrom2": 92.7, "formula": "As24Ga90P24Pd79", "electron_barrier_eV": 1.21, "hole_barrier_eV": 0.59, "interface_energy_J_per_m2": 1.08, "rough_electron_barriers_at_the_semiconductors_upper_and_lower_faces_from_the_field_in_its_middle_eV": [1.28, 1.14], "k_mesh": [6, 2, 1], "largest_force_eV_per_angstrom": 0.061, "relaxation_settled": true, "thickest_mixed_layer_angstrom": 1.2, "contact_atoms": 118, "contact_atoms_over_3.6_angstrom_from_the_semiconductors": 82, "structure_from_the_learned_potential": {"lattice_angstrom": [[3.93, 3.931, 0.0], [-11.791, 11.792, 0.0], [3.834, -7.286, 41.878]], "species": ["Pd", "Pd", "Pd", "Pd", "Ga", "Ga", "Ga", "Ga", "Pd", "Pd", "Pd", "Pd", "Pd", "Pd", "Pd", "Ga", "Pd", "Ga", "Ga", "Ga", "Pd", "Pd", "Pd", "Ga", "Pd", "Ga", "Ga", "Ga", "As", "As", "As", "As", "As", "As", "Ga", "Ga", "Ga", "Ga", "Ga", "Ga", "P", "P", "P", "P", "P", "P", "Ga", "Ga", "Ga", "Ga", "Ga", "Ga", "As", "As", "As", "As", "As", "As", "Ga", "Ga", "Ga", "Ga", "Ga", "Ga", "P", "P", "P", "P", "P", "P", "Ga", "Ga", "Ga", "Ga", "Ga", "Ga", "As", "As", "As", "As", "As", "As", "Ga", "Ga", "Ga", "Ga", "Ga", "Ga", "P", "P", "P", "P", "P", "P", "Ga", "Ga", "Ga", "Ga", "Ga", "Ga", "As", "As", "As", "As", "As", "As", "Ga", "Ga", "Ga", "Ga", "Ga", "Ga", "P", "P", "P", "P", "P", "P", "Ga", "Ga", "Ga", "Ga", "Pd", "Pd", "Pd", "Ga", "Ga", "Ga", "Pd", "Ga", "Pd", "Pd", "Pd", "Pd", "Pd", "Pd", "Pd", "Ga", "Ga", "Ga", "Ga", "Pd", "Pd", "Pd", "Pd", "Pd", "Pd", "Pd", "Pd", "Ga", "Ga", "Ga", "Ga", "Pd", "Pd", "Pd", "Pd", "Pd", "Pd", "Pd", "Pd", "Ga", "Ga", "Ga", "Ga", "Pd", "Pd", "Pd", "Pd", "Pd", "Pd", "Pd", "Pd", "Ga", "Ga", "Ga", "Ga", "Pd", "Pd", "Pd", "Pd", "Pd", "Pd", "Pd", "Pd", "Ga", "Ga", "Ga", "Ga", "Pd", "Pd", "Pd", "Pd", "Pd", "Pd", "Pd", "Pd", "Ga", "Ga", "Ga", "Ga", "Pd", "Pd", "Pd", "Pd", "Pd", "Pd", "Pd", "Pd", "Ga", "Ga", "Ga", "Ga", "Pd", "Pd", "Pd", "Pd"], "cartesian_positions_angstrom": [[0.784, 6.608, -15.122], [-2.211, 9.592, -15.031], [-5.17, 12.516, -14.895], [-8.129, 15.385, -14.856], [-3.723, 5.069, -14.28], [-9.612, 11.019, -14.131], [-0.718, 2.089, -14.185], [-6.681, 8.102, -14.135], [-1.859, 7.029, -13.865], [-4.77, 9.826, -13.739], [-7.817, 12.753, -13.683], [1.008, 3.855, -13.665], [-4.697, 7.014, -12.952], [-1.791, 4.132, -12.897], [-7.572, 10.05, -12.679], [0.252, 6.092, -12.799], [-10.486, 12.931, -12.568], [-5.684, 11.811, -12.521], [-2.643, 9.142, -12.507], [-8.7, 14.813, -12.393], [2.482, 5.359, -11.84], [-10.234, 10.259, -11.787], [-7.262, 7.559, -11.514], [-2.543, 6.166, -11.602], [-0.578, 7.939, -11.375], [-8.424, 11.935, -11.136], [0.036, 3.949, -11.103], [-4.819, 7.82, -10.657], [-7.79, 9.628, -9.992], [0.09, 1.854, -9.884], [-7.888, 13.864, -9.788], [-3.933, 9.888, -9.749], [-0.031, 6.039, -9.761], [-3.986, 5.722, -9.575], [-5.85, 13.704, -8.424], [-1.896, 1.992, -8.388], [-5.942, 9.925, -8.357], [1.961, 1.978, -8.288], [-1.935, 5.851, -8.225], [-2.101, 9.793, -8.172], [-5.905, 11.82, -6.962], [-9.804, 11.755, -7.007], [-1.974, 7.824, -6.911], [-5.904, 7.912, -6.978], [1.956, 3.963, -6.981], [-1.946, 3.888, -6.936], [-7.861, 7.862, -5.61], [-7.861, 11.792, -5.61], [-3.93, 3.931, -5.61], [-3.93, 7.862, -5.61], [0.0, 0.0, -5.61], [0.0, 3.931, -5.61], [-7.861, 9.827, -4.171], [-7.861, 13.758, -4.171], [-3.93, 5.896, -4.171], [-3.93, 9.827, -4.171], [0.0, 1.965, -4.171], [0.0, 5.896, -4.171], [-5.896, 13.758, -2.731], [-9.826, 13.758, -2.731], [-1.965, 9.827, -2.731], [-5.896, 9.827, -2.731], [1.965, 5.896, -2.731], [-1.965, 5.896, -2.731], [-5.896, 11.792, -1.39], [-9.826, 11.792, -1.39], [-1.965, 7.862, -1.39], [-5.896, 7.862, -1.39], [1.965, 3.931, -1.39], [-1.965, 3.931, -1.39], [-7.861, 7.862, -0.048], [-7.861, 11.792, -0.048], [-3.93, 3.931, -0.048], [-3.93, 7.862, -0.048], [0.0, 0.0, -0.048], [0.0, 3.931, -0.048], [-7.861, 9.827, 1.39], [-7.861, 13.758, 1.39], [-3.93, 5.896, 1.39], [-3.93, 9.827, 1.39], [0.0, 1.965, 1.39], [0.0, 5.896, 1.39], [-5.896, 13.758, 2.83], [-9.826, 13.758, 2.83], [-1.965, 9.827, 2.83], [-5.896, 9.827, 2.83], [1.965, 5.896, 2.83], [-1.965, 5.896, 2.83], [-5.896, 11.792, 4.172], [-9.826, 11.792, 4.172], [-1.965, 7.862, 4.172], [-5.896, 7.862, 4.172], [1.965, 3.931, 4.172], [-1.965, 3.931, 4.172], [-7.861, 7.862, 5.513], [-7.861, 11.792, 5.513], [-3.93, 3.931, 5.513], [-3.93, 7.862, 5.513], [0.0, 0.0, 5.513], [0.0, 3.931, 5.513], [-7.904, 9.834, 6.968], [-7.845, 13.752, 6.949], [-3.979, 5.899, 6.947], [-3.875, 9.834, 6.915], [0.081, 1.939, 6.988], [-0.067, 5.905, 6.946], [1.942, 5.824, 8.272], [-5.843, 9.836, 8.28], [-2.05, 6.02, 8.395], [-5.91, 5.937, 8.458], [-5.953, 13.793, 8.475], [-9.706, 13.607, 8.496], [-2.03, 3.943, 9.595], [2.042, 3.888, 9.654], [-5.979, 11.74, 9.683], [-5.77, 7.948, 9.713], [-2.127, 7.925, 9.859], [-9.66, 11.703, 10.028], [-7.872, 8.464, 10.542], [0.003, 3.239, 10.601], [0.027, 7.653, 11.019], [-0.1, 0.631, 11.094], [-7.543, 11.19, 11.318], [-4.117, 8.184, 11.341], [-1.288, 5.214, 11.696], [-4.962, 10.394, 12.327], [-7.728, 13.436, 12.429], [1.083, 4.759, 12.548], [-9.971, 11.434, 12.488], [-2.076, 7.571, 12.596], [-6.785, 8.554, 12.685], [-3.913, 5.552, 12.789], [-0.87, 2.494, 12.789], [0.094, 6.763, 13.627], [3.094, 3.672, 13.57], [-5.675, 12.497, 13.553], [-2.851, 9.674, 13.653], [-7.914, 10.454, 13.915], [-4.904, 7.515, 14.017], [1.071, 1.582, 14.033], [-1.965, 4.528, 14.091], [-8.367, 12.832, 14.768], [0.469, 4.0, 14.86], [-5.462, 9.926, 14.83], [-2.525, 6.977, 14.958], [-1.557, 2.068, 15.436], [-4.49, 5.023, 15.494], [-7.404, 7.948, 15.404], [-10.349, 10.893, 15.293], [-0.015, 6.531, 16.233], [-2.965, 9.472, 16.222], [-5.899, 12.407, 16.137], [2.948, 3.578, 16.182], [-1.814, 4.71, 16.582], [-4.786, 7.664, 16.553], [-7.73, 10.587, 16.463], [1.11, 1.731, 16.53], [0.964, 4.543, 17.57], [-1.987, 7.497, 17.623], [-4.943, 10.439, 17.539], [-7.88, 13.38, 17.489], [-0.858, 2.714, 17.857], [-3.809, 5.684, 17.883], [-6.77, 8.625, 17.829], [-9.71, 11.532, 17.773], [0.646, 7.175, 18.66], [-2.314, 10.129, 18.647], [-5.258, 13.061, 18.585], [3.595, 4.214, 18.611], [-1.321, 5.213, 19.322], [-4.271, 8.156, 19.307], [-7.218, 11.1, 19.223], [1.627, 2.265, 19.258], [1.1, 4.693, 20.076], [-1.845, 7.634, 20.117], [-4.786, 10.58, 20.049], [-7.731, 13.535, 20.008], [-1.015, 2.57, 20.368], [-3.962, 5.517, 20.391], [-6.906, 8.457, 20.346], [-9.854, 11.411, 20.295], [0.14, 6.675, 21.426], [-2.806, 9.618, 21.412], [-5.751, 12.564, 21.352], [3.088, 3.724, 21.364], [-1.978, 4.553, 21.724], [-4.926, 7.498, 21.719], [-7.866, 10.453, 21.613], [0.974, 1.604, 21.645], [0.449, 4.036, 22.475], [-2.502, 6.98, 22.509], [-5.447, 9.92, 22.444], [-8.401, 12.865, 22.396], [-1.525, 2.085, 23.132], [-4.458, 5.016, 23.156], [-7.395, 7.942, 23.117], [-10.367, 10.905, 23.047], [-0.008, 6.54, 23.949], [-2.931, 9.463, 23.936], [-5.894, 12.396, 23.864], [2.916, 3.59, 23.866], [-1.837, 4.705, 24.246], [-4.777, 7.637, 24.247], [-7.724, 10.567, 24.109], [1.11, 1.756, 24.146], [0.95, 4.555, 25.23], [-2.001, 7.478, 25.257], [-4.933, 10.399, 25.189], [-7.896, 13.385, 25.111], [-0.859, 2.729, 25.567], [-3.833, 5.654, 25.597], [-6.756, 8.587, 25.576], [-9.708, 11.545, 25.44], [0.653, 7.166, 26.414], [-2.346, 10.085, 26.423], [-5.234, 13.086, 26.265], [3.627, 4.236, 26.255]]}, "structure_relaxed_in_r2scan": {"lattice_angstrom": [[3.93, 3.931, 0.0], [-11.791, 11.792, 0.0], [3.813, -7.306, 41.909]], "species": ["Pd", "Pd", "Pd", "Pd", "Ga", "Ga", "Ga", "Ga", "Pd", "Pd", "Pd", "Pd", "Pd", "Pd", "Pd", "Ga", "Pd", "Ga", "Ga", "Ga", "Pd", "Pd", "Pd", "Ga", "Pd", "Ga", "Ga", "Ga", "As", "As", "As", "As", "As", "As", "Ga", "Ga", "Ga", "Ga", "Ga", "Ga", "P", "P", "P", "P", "P", "P", "Ga", "Ga", "Ga", "Ga", "Ga", "Ga", "As", "As", "As", "As", "As", "As", "Ga", "Ga", "Ga", "Ga", "Ga", "Ga", "P", "P", "P", "P", "P", "P", "Ga", "Ga", "Ga", "Ga", "Ga", "Ga", "As", "As", "As", "As", "As", "As", "Ga", "Ga", "Ga", "Ga", "Ga", "Ga", "P", "P", "P", "P", "P", "P", "Ga", "Ga", "Ga", "Ga", "Ga", "Ga", "As", "As", "As", "As", "As", "As", "Ga", "Ga", "Ga", "Ga", "Ga", "Ga", "P", "P", "P", "P", "P", "P", "Ga", "Ga", "Ga", "Ga", "Pd", "Pd", "Pd", "Ga", "Ga", "Ga", "Pd", "Ga", "Pd", "Pd", "Pd", "Pd", "Pd", "Pd", "Pd", "Ga", "Ga", "Ga", "Ga", "Pd", "Pd", "Pd", "Pd", "Pd", "Pd", "Pd", "Pd", "Ga", "Ga", "Ga", "Ga", "Pd", "Pd", "Pd", "Pd", "Pd", "Pd", "Pd", "Pd", "Ga", "Ga", "Ga", "Ga", "Pd", "Pd", "Pd", "Pd", "Pd", "Pd", "Pd", "Pd", "Ga", "Ga", "Ga", "Ga", "Pd", "Pd", "Pd", "Pd", "Pd", "Pd", "Pd", "Pd", "Ga", "Ga", "Ga", "Ga", "Pd", "Pd", "Pd", "Pd", "Pd", "Pd", "Pd", "Pd", "Ga", "Ga", "Ga", "Ga", "Pd", "Pd", "Pd", "Pd", "Pd", "Pd", "Pd", "Pd", "Ga", "Ga", "Ga", "Ga", "Pd", "Pd", "Pd", "Pd"], "cartesian_positions_angstrom": [[0.778, 6.636, -15.096], [-2.197, 9.611, -15.03], [-5.158, 12.534, -14.87], [-8.106, 15.392, -14.835], [-3.648, 5.164, -14.362], [-9.59, 11.023, -14.159], [-0.692, 2.093, -14.212], [-6.656, 8.157, -14.15], [-1.867, 7.053, -13.87], [-4.746, 9.862, -13.773], [-7.835, 12.732, -13.713], [1.008, 3.877, -13.709], [-4.664, 7.067, -12.982], [-1.778, 4.132, -12.917], [-7.536, 10.052, -12.573], [0.23, 6.089, -12.795], [-10.491, 12.947, -12.586], [-5.694, 11.809, -12.538], [-2.592, 9.176, -12.543], [-8.711, 14.815, -12.43], [2.474, 5.371, -11.868], [-10.264, 10.262, -11.836], [-7.273, 7.517, -11.509], [-2.575, 6.14, -11.615], [-0.581, 7.918, -11.359], [-8.479, 11.952, -11.14], [0.035, 3.916, -11.097], [-4.838, 7.8, -10.658], [-7.784, 9.616, -9.978], [0.067, 1.846, -9.86], [-7.88, 13.814, -9.766], [-3.928, 9.854, -9.74], [-0.041, 6.009, -9.745], [-4.002, 5.735, -9.548], [-5.844, 13.692, -8.406], [-1.909, 1.993, -8.368], [-5.942, 9.929, -8.354], [1.956, 1.984, -8.283], [-1.952, 5.853, -8.217], [-2.097, 9.793, -8.158], [-5.897, 11.816, -6.94], [-9.804, 11.757, -7.008], [-1.976, 7.826, -6.897], [-5.905, 7.916, -6.97], [1.953, 3.957, -6.974], [-1.952, 3.891, -6.92], [-7.861, 7.862, -5.61], [-7.861, 11.792, -5.61], [-3.93, 3.931, -5.61], [-3.93, 7.862, -5.61], [0.0, 0.0, -5.61], [0.0, 3.931, -5.61], [-7.861, 9.827, -4.171], [-7.861, 13.758, -4.171], [-3.93, 5.896, -4.171], [-3.93, 9.827, -4.171], [0.0, 1.965, -4.171], [0.0, 5.896, -4.171], [-5.896, 13.758, -2.731], [-9.826, 13.758, -2.731], [-1.965, 9.827, -2.731], [-5.896, 9.827, -2.731], [1.965, 5.896, -2.731], [-1.965, 5.896, -2.731], [-5.896, 11.792, -1.39], [-9.826, 11.792, -1.39], [-1.965, 7.862, -1.39], [-5.896, 7.862, -1.39], [1.965, 3.931, -1.39], [-1.965, 3.931, -1.39], [-7.861, 7.862, -0.048], [-7.861, 11.792, -0.048], [-3.93, 3.931, -0.048], [-3.93, 7.862, -0.048], [0.0, 0.0, -0.048], [0.0, 3.931, -0.048], [-7.861, 9.827, 1.39], [-7.861, 13.758, 1.39], [-3.93, 5.896, 1.39], [-3.93, 9.827, 1.39], [0.0, 1.965, 1.39], [0.0, 5.896, 1.39], [-5.896, 13.758, 2.83], [-9.826, 13.758, 2.83], [-1.965, 9.827, 2.83], [-5.896, 9.827, 2.83], [1.965, 5.896, 2.83], [-1.965, 5.896, 2.83], [-5.896, 11.792, 4.172], [-9.826, 11.792, 4.172], [-1.965, 7.862, 4.172], [-5.896, 7.862, 4.172], [1.965, 3.931, 4.172], [-1.965, 3.931, 4.172], [-7.861, 7.862, 5.513], [-7.861, 11.792, 5.513], [-3.93, 3.931, 5.513], [-3.93, 7.862, 5.513], [0.0, 0.0, 5.513], [0.0, 3.931, 5.513], [-7.895, 9.836, 6.98], [-7.847, 13.748, 6.937], [-3.972, 5.905, 6.944], [-3.863, 9.835, 6.914], [0.082, 1.941, 6.976], [-0.067, 5.906, 6.942], [1.95, 5.826, 8.259], [-5.821, 9.853, 8.288], [-2.045, 6.025, 8.401], [-5.897, 5.938, 8.467], [-5.965, 13.8, 8.477], [-9.714, 13.609, 8.489], [-2.026, 3.943, 9.566], [2.042, 3.894, 9.643], [-5.921, 11.744, 9.695], [-5.778, 7.947, 9.688], [-2.093, 7.941, 9.862], [-9.679, 11.71, 10.005], [-7.838, 8.604, 10.507], [0.003, 3.243, 10.588], [0.069, 7.64, 11.008], [-0.099, 0.656, 11.056], [-7.482, 11.164, 11.359], [-4.136, 8.19, 11.367], [-1.278, 5.193, 11.762], [-5.016, 10.385, 12.32], [-7.723, 13.445, 12.427], [1.096, 4.728, 12.552], [-9.963, 11.418, 12.431], [-2.063, 7.547, 12.554], [-6.833, 8.505, 12.698], [-3.917, 5.526, 12.765], [-0.877, 2.478, 12.772], [0.127, 6.754, 13.635], [3.11, 3.666, 13.602], [-5.702, 12.482, 13.58], [-2.892, 9.639, 13.667], [-7.95, 10.42, 13.918], [-4.95, 7.465, 14.02], [1.038, 1.531, 14.037], [-1.987, 4.505, 14.116], [-8.384, 12.813, 14.731], [0.462, 4.001, 14.834], [-5.474, 9.926, 14.81], [-2.525, 6.982, 14.91], [-1.565, 2.069, 15.458], [-4.507, 5.02, 15.494], [-7.411, 7.932, 15.434], [-10.363, 10.88, 15.325], [-0.037, 6.517, 16.246], [-2.976, 9.454, 16.242], [-5.921, 12.388, 16.151], [2.926, 3.565, 16.195], [-1.829, 4.729, 16.574], [-4.776, 7.667, 16.535], [-7.726, 10.586, 16.448], [1.113, 1.749, 16.504], [0.953, 4.544, 17.58], [-1.989, 7.504, 17.627], [-4.936, 10.443, 17.553], [-7.894, 13.372, 17.485], [-0.839, 2.741, 17.859], [-3.795, 5.703, 17.883], [-6.741, 8.654, 17.839], [-9.688, 11.566, 17.774], [0.653, 7.184, 18.643], [-2.3, 10.145, 18.629], [-5.252, 13.083, 18.55], [3.604, 4.224, 18.581], [-1.321, 5.227, 19.353], [-4.264, 8.164, 19.331], [-7.193, 11.11, 19.251], [1.636, 2.283, 19.273], [1.113, 4.722, 20.079], [-1.823, 7.659, 20.117], [-4.756, 10.593, 20.058], [-7.708, 13.562, 19.998], [-1.013, 2.573, 20.359], [-3.96, 5.528, 20.383], [-6.914, 8.46, 20.344], [-9.853, 11.41, 20.286], [0.139, 6.674, 21.443], [-2.801, 9.618, 21.429], [-5.752, 12.562, 21.356], [3.089, 3.731, 21.367], [-2.006, 4.524, 21.735], [-4.953, 7.483, 21.734], [-7.896, 10.434, 21.617], [0.96, 1.583, 21.629], [0.44, 4.016, 22.453], [-2.511, 6.969, 22.485], [-5.461, 9.92, 22.427], [-8.411, 12.858, 22.366], [-1.543, 2.079, 23.162], [-4.462, 5.014, 23.196], [-7.393, 7.929, 23.155], [-10.377, 10.891, 23.074], [-0.029, 6.521, 23.964], [-2.96, 9.441, 23.941], [-5.913, 12.361, 23.849], [2.881, 3.558, 23.855], [-1.824, 4.715, 24.252], [-4.766, 7.649, 24.259], [-7.73, 10.561, 24.115], [1.098, 1.749, 24.131], [0.944, 4.541, 25.248], [-2.004, 7.482, 25.271], [-4.946, 10.403, 25.221], [-7.896, 13.364, 25.107], [-0.855, 2.743, 25.566], [-3.805, 5.672, 25.607], [-6.738, 8.606, 25.566], [-9.692, 11.573, 25.439], [0.646, 7.156, 26.423], [-2.345, 10.098, 26.41], [-5.233, 13.097, 26.256], [3.627, 4.24, 26.226]]}}], "notes_on_the_results": {"notes": ["the search could add or remove atoms at the chemical potentials given, as if from a reservoir, and the interface energy includes what that gained; had the two crystals been their only source, with pure elements left over or the alloy's proportions shifted, the same cells would give 1.01 J/m², or less if those elements reacted in turn", "along (001) this ordered alloy is a stack of pure planes, and the search tried only three of each face's four endings, so which parent compound's layer meets the contact, and a surplus of up to a plane, may come from that limit or from only a slight preference"]}, "run_times": ["structure search with the learned potential PET-MAD, 3 runs (140 to 217 atoms): 867 to 1,302 s each on 16 vCPUs (AMD EPYC).", "r²SCAN relaxation in our DFT code (140 atoms): 142 s on 16 vCPUs (AMD EPYC).", "r²SCAN single point in our DFT code (140 atoms): 1,777 s on 16 vCPUs (Intel Xeon).", "r²SCAN relaxation in our DFT code, 2 runs (216 to 217 atoms): 214 to 261 s each on 60 vCPUs (AMD EPYC).", "r²SCAN single point in our DFT code, 2 runs (216 to 217 atoms): 331 to 339 s each on 60 vCPUs (AMD EPYC)."]}